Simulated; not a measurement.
{"formula": "Mg2ScO2(BO3)", "space_group": "Pbam", "property": "Seebeck coefficient against doping and temperature", "of": {"carriers": "holes"}, "method": {"name": "Boltzmann equation at a constant relaxation time, on HSE06's bands with spin–orbit coupling, as our own script fitted them to its levels and r²SCAN's", "program": "The DFT code and BoltzTraP2 26.3.1", "known_error": "In our only tests with gaps over 1 eV in r²SCAN, on three oxides and TiCoSb, whose gaps reach 2.2 eV, it fell short of all 14 measured coefficients, typically by a third. Our checks add no k-points between the lines that a note describes, so a value can occasionally be off by several times what they show, above all where many bands cross near an edge, as in a supercell."}, "notes": ["Each mass is that of one parabolic band with as many holes and the same conductivity or Seebeck coefficient.", "The values without an axis are for grains of all orientations side by side.", "While one sign of carrier conducts, the coefficient depends on how the relaxation time changes with energy, and not on its length. The second set of values has scattering in proportion to the density of states, which in doped crystals missed measurements by more, nearly always falling short, and sometimes had the wrong sign.", "Doping only moves the Fermi level in the static crystal's bands, which is crude at 10²¹ per cm³. Phonon drag and polarons are left out, and whether the crystal can be so doped or so heated isn't calculated.", "The remaining notes are on the crystal's structure and ground state.", "The gap in r²SCAN is typically 20 to 30% too narrow, by our tests."], "caution": "Some of these results are doubtful; see the notes after them.", "values": {"net_doping_per_cm3": [1e+18, 1e+19, 1e+20, 1e+21], "seebeck_coefficient_microvolt_per_K": {"300 K": [677, 479, 283, 104], "600 K": [763, 565, 368, 180], "900 K": [822, 623, 426, 235]}, "seebeck_coefficient_with_scattering_by_density_of_states_microvolt_per_K": {"300 K": [624, 426, 231, 64], "600 K": [717, 519, 322, 138], "900 K": [772, 574, 376, 186]}, "seebeck_coefficient_by_axis_microvolt_per_K": {"a": {"300 K": [660, 462, 265, 76], "600 K": [722, 523, 325, 127], "900 K": [767, 568, 370, 175]}, "b": {"300 K": [661, 463, 269, 132], "600 K": [836, 638, 442, 269], "900 K": [899, 700, 502, 308]}, "c": {"300 K": [745, 547, 349, 159], "600 K": [820, 622, 423, 228], "900 K": [862, 664, 465, 268]}}, "conductivity_over_relaxation_time_1e18_per_ohm_m_s": {"300 K": [0.01, 0.1, 0.97, 7.3], "600 K": [0.0065, 0.065, 0.64, 5.5], "900 K": [0.005, 0.05, 0.49, 4.6]}, "conductivity_over_relaxation_time_by_axis_1e18_per_ohm_m_s": {"a": {"300 K": [0.022, 0.22, 2.1, 14], "600 K": [0.011, 0.11, 1.1, 8.5], "900 K": [0.007, 0.07, 0.69, 5.7]}, "b": {"300 K": [0.0019, 0.019, 0.18, 1.2], "600 K": [0.0015, 0.015, 0.15, 1.5], "900 K": [0.0017, 0.017, 0.17, 1.8]}, "c": {"300 K": [0.006, 0.06, 0.61, 6.6], "600 K": [0.0064, 0.064, 0.65, 6.5], "900 K": [0.0063, 0.063, 0.63, 6.2]}}, "fermi_level_below_the_valence_band_top_eV": {"300 K": [-0.15, -0.09, -0.03, 0.05], "600 K": [-0.36, -0.24, -0.12, 0.02], "900 K": [-0.58, -0.41, -0.23, -0.04]}, "conductivity_mass_in_electron_masses": {"300 K": [2.8, 2.8, 2.9, 3.8], "600 K": [4.4, 4.4, 4.4, 5.1], "900 K": [5.6, 5.6, 5.7, 6.2]}, "seebeck_mass_in_electron_masses": {"300 K": [4.1, 4.1, 4.1, 3.8], "600 K": [4.0, 4.0, 4.0, 4.0], "900 K": [4.2, 4.2, 4.2, 4.3]}, "highest_power_factor_over_relaxation_time_1e10_W_per_m_K2_s": {"300 K": 10, "600 K": 18, "900 K": 25}, "doping_at_that_power_factor_per_cm3": {"300 K": 4e+20, "600 K": 1e+21, "900 K": 1e+21}, "seebeck_coefficient_at_that_power_factor_microvolt_per_K": {"300 K": 177, "600 K": 180, "900 K": 235}, "gap_of_these_bands_eV": 6.6}, "structure": {"cell": {"a": 9.385, "b": 12.423, "c": 3.089}, "sites": [["Mg", "2a", 0, 0, 0], ["Mg", "2d", 0, 0.5, 0.5], ["Mg", "4g", 0.0048, 0.283, 0], ["Sc", "4h", 0.2379, 0.1184, 0.5], ["B", "4h", 0.2215, 0.8603, 0.5], ["O", "4g", 0.1026, 0.1431, 0], ["O", "4g", 0.1125, 0.5772, 0], ["O", "4h", 0.1312, 0.356, 0.5], ["O", "4h", 0.1437, 0.7651, 0.5], ["O", "4h", 0.148, 0.957, 0.5]], "relaxed_in": "r²SCAN", "starting_structure": "a guess, made by putting other elements into another crystal's structure, and relaxing or resizing it with learned potentials"}, "ground_state": {"method": "r²SCAN", "program": "dft", "energy_above_hull_meV_per_atom": 1, "magnetic_order": "none"}, "notes_on_the_results": {"notes": ["The bands are r²SCAN's, corrected by a fit to HSE06's own levels at 38 k-points. Near the edges the fit misses a point that is left out of it by about 7 meV, on average.", "The bands have a gap of 6.60 eV, against a gap of 5.27 eV in r²SCAN with spin–orbit coupling.", "The sums count the calculated bands' states within 1.2 eV of the band edges, with BoltzTraP2's limit on the Fermi function's argument (fd._FD_XMAX) set to 60. For the second set, our script finds the mean squared velocity at each energy in bins of 0.005 meV, on up to eight randomly shifted k-meshes.", "BoltzTraP2 interpolated the bands from 540 k-points that symmetry leaves distinct, and misses further points near the edges by about 1 meV. The crystal's lattice planes lie up to 12.4 Å apart, so each k-point near a band edge was put on a line of 16 across the zone, at right angles to those planes. As a check, the sums were repeated with lines of half as many, and with a Fourier series that is smoother from one line to the next, each time with other random shifts. That changes the given tables of Seebeck coefficients and conductivities by 4% or less, with a coefficient's size taken as at least 86 μV/K and at most 500.", "The highest power factor is sought among the dopings of 10¹⁷ to 10²¹ per cm³ that give the coefficient the carriers' own sign, and leave the Fermi level within 0.5 eV of the gap. At 600 and 900 K it is still rising at one of those limits."]}, "run_times": {"this_property": ["r²SCAN+SOC single point with band energies, 6 runs (36 atoms, 24 k-points): from 35 s (bands at 8 k-points) to 86 s (bands at 47 k-points) on 16 vCPUs (Intel Xeon), summing to 6.0 min.", "Gaussian-process model of a hybrid's correction to the bands, 3 runs: 2 to 3 s each on 4 vCPUs (AMD EPYC), summing to 7 s.", "HSE06+SOC single point with band energies, 5 runs (36 atoms, 12 k-points, bands at 6 k-points, light settings): 1.9 to 2.5 min each on 32 vCPUs (Intel Xeon), summing to 11 min.", "r²SCAN+SOC single point with band energies, 7 runs (36 atoms, 24 k-points): from 69 s (bands at 54 k-points) to 2.5 min (bands at 55 k-points) on 16 vCPUs (Intel Xeon), summing to 11 min.", "BoltzTraP2, band interpolation and Boltzmann transport, 3 runs (36 atoms, 34 bands): from 27 s to 44 s (both of those: 540 irreducible k-points) on 4 vCPUs (AMD EPYC), summing to 1.8 min.", "Together these used 11 vCPU-hours."]}}